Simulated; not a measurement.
{"formula": "TeCl4", "space_group": "C2/c", "property": "a calculation that gave no result", "of": "the cohesive energy", "method": {"name": "diffusion Monte Carlo on cohesion, starting from the crystal as relaxed in r²SCAN+rVV10", "program": "Quantum ESPRESSO 7.5; QMCPACK 4.4.0", "in_general": "Fixed-node diffusion Monte Carlo on LDA's orbitals with ccECP pseudopotentials, extrapolated from two supercells and two time steps, without vibrations or spin–orbit coupling. In our tests this set-up missed twelve simple crystals' measurements without zero-point energy (Goldzak et al., 2022) by 0.05 eV per atom on average and 0.12 at most. r²SCAN's average was 0.06. This set-up missed some compounds of Ti or later groups' metals by up to 0.8. Quantum ESPRESSO gives the crystal's orbitals and size corrections, and QMCPACK its energy. The free atoms are QMCPACK's on PySCF's orbitals, or PySCF's alone for H, Li, Be, Na and Mg. Our own scripts extrapolate the energies."}, "notes": ["Its times may leave out other runs that it had begun."], "structure": {"cell": {"a": 16.757, "b": 10.417, "c": 14.973, "beta": 116.8}, "sites": [["Te", "8f", 0.0011, 0.2309, 0.3925], ["Te", "8f", 0.1435, 0.4773, 0.821], ["Cl", "8f", 0.0002, 0.4899, 0.8804], ["Cl", "8f", -0.0002, 0.0065, 0.3769], ["Cl", "8f", 0.1131, 0.2412, 0.0583], ["Cl", "8f", 0.1183, 0.2388, 0.5549], ["Cl", "8f", 0.1346, 0.244, 0.3179], ["Cl", "8f", 0.133, 0.2517, 0.8124], ["Cl", "8f", 0.2468, 0.4917, 0.7557], ["Cl", "8f", 0.2484, 0.4828, 0.9906]], "relaxed_in": "r²SCAN+rVV10", "starting_structure": "a measured one from the Crystallography Open Database"}, "notes_on_the_results": {"notes": ["The calculation failed on TeCl₄ in C2/c. In one of its supercells the walk, or the fit of its trial wavefunction, was unstable."]}, "run_times": {"this_calculation": ["Quantum ESPRESSO, LDA ground states without and with the KZK finite-size correction (40 atoms, 32 k-points, 150 Ry cutoff): 27 min on 32 vCPUs (AMD EPYC)."]}}